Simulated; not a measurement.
{"formula": "Gd3In5O12", "space_group": "Ia-3d", "property": "Bader charges", "method": {"name": "r²SCAN, with Bader's analysis of the density", "program": "our DFT code", "known_error": "In our tests on over 100 crystals, our DFT code's and VASP's mean charges of an element differed by 0.01 e in the median, and by about 0.3 e at most, in perchlorates, where our DFT code's match a calculation with all the electrons."}, "notes": ["Sites are numbered by element in the order of the structure's list, and are given only where an element's atoms differ by 0.05 e or more.", "A Bader charge is not an oxidation state: in a salt it's usually smaller, and in an alloy it also counts how the atoms share the space.", "Our own script averages the atoms' charges, and gives any maximum of the density on a bond between two like atoms of a non-metal or metalloid to those atoms.", "The remaining notes are on the crystal's structure and ground state.", "The gap of an oxide of Zn, Cd, In or tetravalent Sn in r²SCAN is often half the real one.", "r²SCAN can choose the wrong magnetic order, or give one to a crystal that really has none."], "caution": "The crystal's structure or ground state is in some doubt; see the notes after the results.", "structure": {"cell": {"a": 13.089}, "sites": [["Gd", "24c", 0.125, 0, 0.25], ["In", "16a", 0, 0, 0], ["In", "24d", 0.375, 0, 0.25], ["O", "96h", 0.0216, 0.0628, 0.6519]], "relaxed_in": "r²SCAN", "starting_structure": "a calculated one from the Alexandria database"}, "values": {"mean_charges_e": {"Gd": 2.22, "In": 1.87, "O": -1.33}, "charges_of_unlike_sites_e": {"In1": 1.96, "In2": 1.8}, "mean_basin_volumes_Å3": {"Gd": 14.5, "In": 13.6, "O": 14.1}}, "ground_state": {"method": "r²SCAN", "program": "our DFT code", "energy_above_hull_meV_per_atom": 82, "magnetic_order": "ferromagnetic", "kind_of_order_is_decided_in_this_method": false}, "notes_on_the_results": {"notes": ["The remaining notes are on the crystal's structure and ground state.", "The magnetic order is undecided, since the lowest states are too close to rank with confidence.", "The gap depends on the order: in r²SCAN and on the same k-points, another state, with a net moment of 7.0 μB per formula unit, has a gap that is 0.06 eV wider."]}, "run_times": {"this_property": ["Our DFT code, r²SCAN single point with Bader charges (80 atoms, 32 k-points, spin-polarised): 3.0 min on 16 vCPUs (Intel Xeon)."]}}